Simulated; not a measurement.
{"formula": "CaCo2BP", "space_group": "I4mm", "property": "band gap", "method": {"name": "HSE06, without phonons or spin–orbit coupling", "program": "dft", "known_error": "In our tests HSE06 closed several narrow gaps, of up to 0.3 eV, and an optical one of 0.75 eV. A zero can also be false where the real crystal has a lower symmetry."}, "notes": ["The remaining notes are on the crystal's structure and ground state.", "r²SCAN puts the magnetic metals Cr, Fe and Co too low in energy beside many of their compounds, so one that has been made can seem unstable, most of all where that element is among its competing phases."], "structure": {"cell": {"a": 3.599, "c": 10.374}, "sites": [["Ca", "2a", 0, 0, 0], ["Co", "4b", 0, 0.5, 0.2378], ["B", "2a", 0, 0, 0.6567], ["P", "2a", 0, 0, 0.3537]], "relaxed_in": "r²SCAN", "starting_structure": "a calculated one from the Open Quantum Materials Database"}, "values": {"band_gap_eV": 0.0}, "ground_state": {"method": "r²SCAN", "program": "dft", "energy_above_hull_meV_per_atom": 64, "band_gap_eV": 0.0, "magnetic_order": "none"}, "run_times": {"this_property": ["HSE06 single point with band energies (5 atoms, 243 k-points, bands at 8 k-points): 15 s on 16 vCPUs (AMD EPYC)."]}}